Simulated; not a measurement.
{"formula": "Sr2Ca6Pt", "space_group": "Fm-3m", "property": "magnetic ground state among collinear orders", "method": {"name": "r²SCAN", "program": "dft", "known_error": "On metals with no moment on V to Ni or in an f shell in our tests, it told rightly whether a magnet has a net moment or is an antiferromagnet in 4 of 7, gave moments to 7 of 18 that have no magnetic order, and made weak magnets' moments several times too large. Its competing phases and elements may have used any of our builds. Put on one zero, their energies agreed within 0.13 meV per atom in nine of ten, but about one magnetic run in fifty ended in another state."}, "notes": ["The moments are spins alone, and a site's is that within a sphere whose radius is about 0.4 of its atom's shortest bond.", "The polarisation is averaged over about 0.1 eV.", "The values leave out spin–orbit coupling."], "caution": "Some of these results are doubtful; see the notes after them.", "values": {"magnetic_order": "ferromagnetic", "kind_of_order_is_decided_in_this_method": true, "net_moment_μB_per_formula_unit": 1.08, "magnetisation_T": 0.034, "site_moments_μB": {"Sr": 0.08, "Pt": 0.04}, "spin_polarisation_at_fermi_level_percent": 3, "list_of_orders": [{"order": "parallel spins", "energy_meV_per_magnetic_atom": 0}, {"order": "no moments", "energy_meV_per_magnetic_atom": 17.7}]}, "structure": {"cell": {"a": 11.456}, "sites": [["Sr", "8c", 0.25, 0.25, 0.25], ["Ca", "24e", 0.2465, 0, 0], ["Pt", "4a", 0, 0, 0]], "relaxed_in": "r²SCAN", "starting_structure": "a calculated one from the Alexandria database"}, "ground_state": {"method": "r²SCAN", "program": "dft", "energy_above_hull_meV_per_atom": 11}, "notes_on_the_results": {"notes": ["By their coarse meshes of k-points, the list's energies can be several meV off.", "DFT often gives a metal weak moments that the real one lacks, so this one's may not be real.", "This is the lowest state found from four collinear starts. The list's distances and energies, per Sr, are from rougher runs with fewer k-points, on the structure relaxed from parallel spins. With the full k-points, and relaxed only where that promised a gain, the best other state lies 14.8 meV per Sr higher. Most of the moment lies outside the spheres of the atoms that count as magnetic, so these energies aren't couplings between those atoms' spins.", "Its states at the Fermi level have no value with spin–orbit coupling, since the ground state and the further runs with it and without it don't all have the same net moment, which may or may not be the coupling's doing."]}}